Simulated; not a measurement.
{"formula": "YSc2Mg3", "space_group": "P4/mmm", "property": "relaxed structure and formation energy", "method": {"name": "r²SCAN", "program": "dft", "known_error": "On alloys and other crystals with few anions or none in our tests, it missed measured formation enthalpies by 0.05 eV per atom and volumes by 1.5% on average. Its competing phases and elements may have used any of our builds. Put on one zero, their energies agreed within 0.13 meV per atom in nine of ten, but about one magnetic run in fifty ended in another state."}, "notes": ["A learned potential took the relaxation's first steps, and DFT finished it. No distortion of lower symmetry was looked for, except any that an order of spins or orbitals brings, so the crystal may be unstable against one.", "The hull is built from a list of measured and predicted phases of these elements, in the same method. Most of those were relaxed by a learned potential and then loosely by DFT, which in a few left the potential's cell as it was.", "In our tests the cohesive energies of 22 transition metals missed by 0.4 eV per atom on average, and a compound carries its elements' errors in proportion.", "The states at the Fermi level are averaged over about 0.1 eV.", "A label such as Mg1 counts that element's sites, in the structure's order.", "The formation energy is relative to hcp Y (ferromagnetic in r²SCAN, unlike the real metal; the moments lower that metal by about 40 meV per Y atom), hcp Sc (ferromagnetic in r²SCAN, unlike the real metal; the moments lower that metal by about 40 meV per Sc atom) and hcp Mg.", "Our list of phases has no other structure of this formula, so none was compared."], "caution": "Some of these results are doubtful; see the notes after them.", "structure": {"cell": {"a": 3.67, "c": 11.039}, "sites": [["Y", "1a", 0, 0, 0], ["Sc", "2g", 0, 0, 0.3405], ["Mg", "1d", 0.5, 0.5, 0.5], ["Mg", "2h", 0.5, 0.5, 0.1836]], "relaxed_in": "r²SCAN", "before_relaxation": {"source": "a calculated one from the Alexandria database", "space_group": "P4/mmm", "cell": {"a": 3.663, "c": 11.021}, "sites": [["Y", "1a", 0, 0, 0], ["Sc", "2g", 0, 0, 0.3401], ["Mg", "1d", 0.5, 0.5, 0.5], ["Mg", "2h", 0.5, 0.5, 0.1834]]}}, "values": {"formation_energy_eV_per_atom": -0.059, "energy_above_hull_meV_per_atom": 10, "cohesive_energy_eV_per_atom": 2.94, "band_gap_eV": 0.0, "states_at_fermi_level_per_eV_per_atom": 1.01, "unenhanced_sommerfeld_coefficient_mJ_per_K2_per_mol_of_atoms": 2.37, "density_g_per_cm3": 2.81, "volume_Å3_per_atom": 24.78, "magnetic_order": "ferrimagnetic", "kind_of_order_is_decided_in_this_method": false, "net_moment_μB_per_formula_unit": 0.3, "dimensions_of_bonding": 3, "is_polar": false, "nearest_neighbours_Å": {"Sc–Mg": 3.12, "Y–Mg": 3.29}, "neighbours": {"Y": "8 Mg at 3.29 Å, 4 Y at 3.67 Å and 2 Sc at 3.76 Å", "Sc": "8 Mg (4 at 3.12 and 4 at 3.14 Å), 5 Sc (1 at 3.52 and 4 at 3.67 Å) and 1 Y at 3.76 Å", "Mg1": "8 Sc at 3.14 Å and 6 Mg (2 at 3.49 and 4 at 3.67 Å)", "Mg2": "4 Sc at 3.12 Å, 4 Y at 3.29 Å and 5 Mg (1 at 3.49 and 4 at 3.67 Å)"}, "lowest_mixture_of_other_formulas": [{"formula": "YMg2", "space_group": "P6_3/mmc", "share_of_atoms": 0.5, "formation_energy_eV_per_atom": -0.108, "structure_is_from": "the Materials Project"}, {"formula": "Sc4Mg3", "space_group": "I4/mmm", "share_of_atoms": 0.389, "formation_energy_eV_per_atom": -0.036, "structure_is_from": "Alexandria"}, {"formula": "Sc", "share_of_atoms": 0.111}], "energy_above_that_mixture_meV_per_atom": 10}, "notes_on_the_results": {"notes": ["The relaxed crystal is itself among the listed phases, one from Alexandria.", "The magnetic order is undecided, since the lowest states are too close to rank with confidence. DFT often gives a metal weak moments that the real one lacks, so this one's may not be real."]}, "run_times": {"relaxation_and_ground_state": ["The learned potential PET-MAD, first guess at the structure, which DFT may not use (6 atoms): 15 s on 4 vCPUs (AMD EPYC).", "r²SCAN single point, 13 runs: from 6 s (6 atoms, 288 k-points, light settings) to 70 s (12 atoms, 144 k-points, spin-polarised, light settings) on 4 vCPUs (AMD EPYC), summing to 5.6 min.", "r²SCAN single point, 5 runs (12 atoms, spin-polarised): from 14 s (144 k-points, light settings) to 61 s (400 k-points) on 16 vCPUs (AMD EPYC), summing to 2.0 min.", "r²SCAN relaxation (6 atoms, 256 k-points, spin-polarised, 4 steps): 11 s on 16 vCPUs (AMD EPYC).", "r²SCAN single point with band energies (12 atoms, 400 k-points, bands at 152 k-points, spin-polarised): 62 s on 16 vCPUs (AMD EPYC).", "Together these used 76 vCPU-minutes."]}}